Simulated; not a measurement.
{"formula": "MoMnRuAl", "space_group": "F-43m", "property": "Bader charges", "method": {"name": "r²SCAN, with Bader's analysis of the density", "program": "our DFT code", "known_error": "In our tests on over 100 crystals, our DFT code's and VASP's mean charges of an element differed by 0.01 e in the median, and by about 0.3 e at most, in perchlorates, where our DFT code's match a calculation with all the electrons."}, "notes": ["A Bader charge is not an oxidation state: in a salt it's usually smaller, and in an alloy it also counts how the atoms share the space.", "Our own script averages the atoms' charges, and gives any maximum of the density on a bond between two like atoms of a non-metal or metalloid to those atoms.", "Electrons between the atoms, as in an electride, count as an atom's unless the density has a maximum there.", "The remaining notes are on the crystal's structure and ground state.", "r²SCAN can give a metal moments that are too large, or that the real one lacks, and can choose the wrong order."], "values": {"mean_charges_e": {"Mo": 0.26, "Mn": 0.12, "Ru": -1.86, "Al": 1.49}, "mean_basin_volumes_Å3": {"Mo": 15.3, "Mn": 12.4, "Ru": 21.2, "Al": 7.5}}, "structure": {"cell": {"a": 6.089}, "sites": [["Mo", "4a", 0, 0, 0], ["Mn", "4c", 0.25, 0.25, 0.25], ["Ru", "4d", 0.75, 0.75, 0.75], ["Al", "4b", 0.5, 0.5, 0.5]], "relaxed_in": "r²SCAN", "starting_structure": "a calculated one from the Open Quantum Materials Database"}, "ground_state": {"method": "r²SCAN", "program": "our DFT code", "energy_above_hull_meV_per_atom": 165, "magnetic_order": "antiferromagnetic"}, "run_times": {"this_property": ["Our DFT code, r²SCAN single point with Bader charges (8 atoms, 768 k-points, spin-polarised): 2.0 min on 4 vCPUs (Intel Xeon)."]}}